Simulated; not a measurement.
{"material": "amorphous SiO₂/largely crystalline HfO₂ with an oxide layer of 75% In and 25% Ta", "family": "dipole layers between amorphous silica and largely crystalline hafnia", "design": {"dopant": "Ta", "codopant": "In", "share": 75}, "added_cations_1e14_per_cm2": {"In": 5.44, "Ta": 1.81}, "method": "Learned potentials made this structure. NEP89 quenched the two films, and PET-MAD relaxed them, and then, with every mass set to 25 u, melted the middle of the stack at 5000 K, held it at 3200 K for 4.5 ps, cooled it to 1400 K in 9 ps and then to 100 K, and relaxed it. r²SCAN at 500 eV (PAW, Γ point, dipole correction) then relaxed it for up to 12 steps, towards 0.12 eV/Å. Atoms tagged 0 stayed where the potentials put them, and those tagged 2 moved as one body. The undoped stacks' and crystalline oxides' values were calculated beforehand in the DFT code, with the same PAW files. A threshold shift is the vacuum step of a blank, which is the same stack with a layer of HfO₂, less this stack's.", "check_against_measurements": "This method missed its check: for six elements, differences between mean shifts were 0.32 V off, where 0.25 was allowed and predicting no change gives 0.44. That supports a large change's direction, and not its size. The other quantities are unchecked. No measured shift was compared for In.", "limits": "There is no silicon channel, gate metal or fixed charge, and the layer was put at the interface by hand. The potentials have no explicit long-range electrostatics. PET-MAD's energies favour large dipoles more than r²SCAN's do, so it probably exaggerates differences between layers. The slab's free faces can set its gap. The melt's height is fixed by an assumed volume for each oxide, which the added thickness mostly repeats.", "note": "This is one small glass. Its step scatters from glass to glass by 0.6 to 1.2 V, depending on the layer, so only the mean of many is a prediction. A state's shares are as the DFT code divides it among the atoms, and another division would give other shares.", "zero_of_the_shifts": "The blank only adds HfO₂ to HfO₂, which should shift nothing, yet its vacuum step lies 0.26 ± 0.05 V from that of the stack with no layer, for an unknown cause. So the zero of these shifts is unsure by about that much, and those from the blank were mostly more negative than the measured ones. This layer's mean shift is negative from the blank and positive from the stack with no layer, so the calculation doesn't show which way it moves a threshold.", "threshold_shift_of_all_cells_V": {"mean": -0.159, "standard_error": 0.066, "cells": 127, "mean_from_the_stack_with_no_layer": 0.106}, "r2SCAN": {"vacuum_step_hafnia_less_silica_eV": -0.927, "slab_gap_eV": 2.756, "highest_filled_state_shares": {"O": 0.95, "Si": 0.0, "Hf": 0.05, "Ta": 0.0, "In": 0.0}, "lowest_empty_state_shares": {"O": 0.54, "Si": 0.02, "Hf": 0.05, "Ta": 0.02, "In": 0.37}, "threshold_shift_V": -0.443, "largest_force_left_eV_per_angstrom": 0.047, "dopants": {"In": {"effective_coordination_number": 4.48, "oxygen_bond_angstrom": 2.117, "share_of_its_oxygens_on_Si": 0.42, "share_of_its_oxygens_on_Hf": 0.53}, "Ta": {"effective_coordination_number": 5.52, "oxygen_bond_angstrom": 1.964, "share_of_its_oxygens_on_Si": 0.08, "share_of_its_oxygens_on_Hf": 1.0}}, "Si_O_Si_bridges": 42, "oxygens_on_one_Si": 12, "O_O_bonds": 0}, "structure_from_the_learned_potentials": {"cell_angstrom": [10.5, 10.5, 29.0], "elements": "O O Si O O O O Si Si O O Si O O O Si O O Si Si Si O O Si O O O Si O O Si Si O O O O O Si Si O O O Si Si O O Si O O Si O O O O O O O O O Si O Si Si O O O O Si Si O O Si Hf O O O Hf Hf O O O Hf O Hf O Hf Hf O O Hf Hf O O O O Hf O O O O Hf Hf O Hf Hf O O O O O O O O O Hf Hf Hf Hf O O O O O Hf O O Hf O O O O Hf O O O Hf Hf O O O Hf O O O O O O O Ta O Ta O O In In O O O In O In In O O O In", "tags": "1000101110101100011011011111001100111011010100010001010111100101000010001122121211112122222221222112121221121122111212221221111111121222112212211111111111111111111111", "positions_angstrom": [[9.736, 3.19, 9.765], [0.514, 7.755, 7.96], [7.578, 5.099, 5.998], [5.448, 2.96, 7.352], [10.305, 0.94, 11.08], [6.96, 9.418, 5.781], [9.366, 9.216, 12.396], [9.062, 4.564, 10.353], [2.544, 0.618, 9.313], [1.35, 4.02, 5.414], [1.471, 9.864, 13.11], [0.034, 3.964, 6.398], [1.313, 1.666, 9.116], [4.011, 9.659, 12.728], [3.249, 5.728, 5.644], [6.077, 6.374, 8.252], [7.47, 6.648, 5.424], [9.725, 5.82, 9.573], [10.3, 1.694, 9.641], [3.808, 7.034, 6.408], [6.093, 3.546, 10.478], [7.433, 4.518, 10.317], [5.039, 7.69, 5.579], [6.891, 9.09, 19.18], [0.364, 7.018, 11.861], [7.928, 10.471, 10.604], [6.111, 0.292, 13.375], [6.661, 7.087, 11.314], [6.71, 7.757, 7.685], [0.316, 5.029, 7.59], [6.685, 0.613, 9.743], [2.558, 9.613, 11.992], [4.504, 6.445, 7.782], [2.979, 3.756, 7.485], [9.366, 4.386, 11.996], [2.622, 0.291, 10.868], [8.281, 7.101, 11.31], [4.164, 3.02, 8.309], [9.441, 7.582, 12.381], [8.772, 1.337, 12.886], [4.05, 3.232, 5.161], [1.764, 6.208, 9.68], [5.555, 2.891, 5.746], [9.028, 0.152, 11.779], [9.461, 0.794, 8.592], [3.743, 1.508, 8.718], [9.966, 0.881, 7.062], [5.412, 0.121, 10.637], [0.534, 10.145, 6.75], [2.902, 4.169, 5.894], [2.411, 9.718, 8.489], [6.057, 6.63, 9.871], [6.595, 4.036, 5.234], [5.489, 3.462, 11.956], [0.008, 2.388, 6.786], [6.775, 2.193, 9.941], [6.231, 6.053, 12.513], [2.696, 5.689, 12.11], [2.522, 8.211, 11.181], [0.559, 6.25, 8.6], [9.084, 4.483, 5.832], [5.471, 9.938, 12.119], [1.488, 8.949, 7.404], [4.783, 3.906, 9.538], [8.576, 0.774, 6.252], [6.12, 1.372, 5.571], [6.996, 5.216, 7.533], [7.029, 0.372, 6.507], [1.856, 6.74, 11.248], [2.605, 8.134, 6.518], [6.599, 0.377, 8.131], [6.583, 7.89, 6.06], [10.068, 3.451, 16.607], [0.601, 10.141, 16.061], [6.528, 5.553, 23.831], [1.609, 0.305, 22.025], [4.486, 3.857, 19.717], [2.72, 9.052, 22.307], [8.04, 5.45, 20.176], [9.386, 3.804, 21.826], [6.062, 3.826, 18.266], [4.27, 7.017, 16.051], [8.096, 2.343, 20.031], [1.82, 5.609, 18.46], [4.086, 2.055, 23.795], [5.553, 10.371, 15.305], [0.134, 0.302, 23.412], [4.139, 0.306, 21.831], [9.335, 2.055, 23.786], [2.723, 2.055, 22.316], [7.97, 5.552, 22.303], [9.333, 5.558, 23.782], [6.53, 9.048, 23.831], [2.965, 2.131, 20.109], [1.277, 2.053, 23.839], [5.385, 0.299, 23.416], [4.137, 3.802, 21.832], [0.163, 5.603, 19.711], [6.19, 1.907, 16.246], [6.856, 3.8, 22.024], [4.346, 7.532, 19.583], [5.383, 7.3, 23.409], [2.933, 8.949, 20.299], [5.384, 3.801, 23.417], [7.972, 2.052, 22.309], [3.912, 9.089, 18.09], [3.0, 5.381, 20.162], [1.606, 3.803, 22.025], [5.502, 5.691, 19.729], [10.114, 9.228, 18.304], [9.384, 7.302, 21.82], [6.856, 0.301, 22.022], [3.24, 3.738, 18.044], [6.286, 7.688, 18.541], [9.384, 3.984, 19.801], [0.131, 3.803, 23.414], [7.105, 1.994, 18.328], [2.72, 5.555, 22.309], [1.276, 5.555, 23.833], [9.388, 0.307, 21.824], [4.245, 5.252, 14.927], [4.134, 7.3, 21.825], [6.529, 2.049, 23.835], [3.956, 0.135, 19.675], [6.179, 5.854, 16.689], [3.731, 0.474, 15.534], [9.236, 10.27, 16.838], [0.775, 4.946, 16.915], [8.513, 4.142, 17.882], [8.157, 8.768, 20.125], [5.322, 1.648, 19.249], [0.131, 7.302, 23.406], [1.25, 2.237, 16.527], [1.603, 7.303, 22.014], [4.086, 9.051, 23.781], [7.97, 9.052, 22.301], [9.799, 7.542, 19.478], [0.455, 2.997, 18.933], [6.854, 7.302, 22.014], [1.278, 9.05, 23.831], [1.868, 9.058, 17.398], [9.335, 9.053, 23.777], [4.085, 5.555, 23.787], [1.679, 2.407, 13.606], [9.027, 6.905, 13.793], [6.791, 3.789, 14.37], [2.278, 0.424, 18.348], [5.444, 8.458, 15.469], [7.038, 5.774, 18.401], [7.286, 10.3, 18.159], [2.004, 2.278, 18.247], [7.797, 10.427, 15.437], [6.183, 8.525, 11.837], [5.536, 3.944, 16.035], [10.411, 2.797, 12.894], [8.622, 6.851, 18.085], [1.277, 7.515, 18.571], [9.023, 1.674, 17.252], [7.664, 1.88, 14.542], [2.546, 7.955, 15.918], [7.974, 5.202, 13.502], [1.89, 0.661, 14.653], [9.373, 3.352, 14.752], [3.665, 6.472, 17.911], [5.562, 9.355, 20.083], [4.419, 4.959, 12.844]]}, "structure_after_r2SCAN": {"cell_angstrom": [10.5, 10.5, 29.0], "elements": "O O Si O O O O Si Si O O Si O O O Si O O Si Si Si O O Si O O O Si O O Si Si O O O O O Si Si O O O Si Si O O Si O O Si O O O O O O O O O Si O Si Si O O O O Si Si O O Si Hf O O O Hf Hf O O O Hf O Hf O Hf Hf O O Hf Hf O O O O Hf O O O O Hf Hf O Hf Hf O O O O O O O O O Hf Hf Hf Hf O O O O O Hf O O Hf O O O O Hf O O O Hf Hf O O O Hf O O O O O O O Ta O Ta O O In In O O O In O In In O O O In", "tags": "1000101110101100011011011111001100111011010100010001010111100101000010001122121211112122222221222112121221121122111212221221111111121222112212211111111111111111111111", "positions_angstrom": [[9.775, 3.167, 9.828], [0.514, 7.755, 7.96], [7.578, 5.099, 5.998], [5.448, 2.96, 7.352], [10.35, 0.833, 11.026], [6.96, 9.418, 5.781], [9.37, 9.168, 12.393], [9.06, 4.563, 10.348], [2.549, 0.619, 9.305], [1.35, 4.02, 5.414], [1.471, 9.847, 13.051], [0.034, 3.964, 6.398], [1.32, 1.663, 9.094], [4.015, 9.587, 12.665], [3.249, 5.728, 5.644], [6.077, 6.374, 8.252], [7.47, 6.648, 5.424], [9.718, 5.81, 9.551], [10.32, 1.668, 9.642], [3.808, 7.034, 6.408], [6.122, 3.504, 10.449], [7.437, 4.49, 10.26], [5.039, 7.69, 5.579], [6.97, 8.945, 18.945], [0.369, 6.987, 11.845], [7.948, 10.405, 10.571], [6.094, 0.287, 13.307], [6.672, 7.048, 11.314], [6.71, 7.757, 7.685], [0.316, 5.029, 7.59], [6.709, 0.576, 9.736], [2.561, 9.594, 11.938], [4.504, 6.445, 7.782], [2.979, 3.756, 7.485], [9.335, 4.418, 11.985], [2.655, 0.302, 10.855], [8.291, 7.061, 11.294], [4.164, 3.02, 8.309], [9.444, 7.534, 12.374], [8.802, 1.319, 12.788], [4.05, 3.232, 5.161], [1.763, 6.179, 9.665], [5.555, 2.891, 5.746], [9.06, 0.089, 11.735], [9.461, 0.794, 8.592], [3.743, 1.508, 8.718], [9.966, 0.881, 7.062], [5.424, 0.07, 10.593], [0.534, 10.145, 6.75], [2.902, 4.169, 5.894], [2.411, 9.718, 8.489], [6.06, 6.609, 9.869], [6.595, 4.036, 5.234], [5.51, 3.383, 11.919], [0.008, 2.388, 6.786], [6.819, 2.152, 9.943], [6.235, 6.002, 12.495], [2.732, 5.716, 12.078], [2.483, 8.218, 11.096], [0.559, 6.25, 8.6], [9.084, 4.483, 5.832], [5.474, 9.893, 12.074], [1.488, 8.949, 7.404], [4.801, 3.892, 9.534], [8.576, 0.774, 6.252], [6.12, 1.372, 5.571], [6.996, 5.216, 7.533], [7.029, 0.372, 6.507], [1.856, 6.737, 11.222], [2.605, 8.134, 6.518], [6.599, 0.377, 8.131], [6.583, 7.89, 6.06], [10.159, 3.362, 16.415], [0.672, 10.057, 15.86], [6.631, 5.401, 23.586], [1.712, 0.153, 21.78], [4.599, 3.714, 19.503], [2.823, 8.9, 22.062], [8.142, 5.301, 19.942], [9.488, 3.651, 21.581], [6.2, 3.688, 18.112], [4.305, 6.938, 15.866], [8.23, 2.19, 19.802], [1.883, 5.488, 18.234], [4.188, 1.903, 23.55], [5.602, 10.278, 15.244], [0.236, 0.149, 23.167], [4.242, 0.153, 21.586], [9.437, 1.902, 23.541], [2.826, 1.902, 22.07], [8.072, 5.4, 22.058], [9.435, 5.405, 23.537], [6.632, 8.896, 23.586], [3.058, 2.018, 19.845], [1.379, 1.901, 23.594], [5.487, 0.147, 23.171], [4.239, 3.65, 21.586], [0.248, 5.478, 19.493], [6.216, 1.788, 16.142], [6.958, 3.648, 21.779], [4.447, 7.398, 19.361], [5.486, 7.147, 23.164], [3.029, 8.809, 20.047], [5.486, 3.648, 23.172], [8.074, 1.899, 22.064], [4.008, 8.97, 17.832], [3.079, 5.173, 19.904], [1.709, 3.65, 21.78], [5.59, 5.567, 19.511], [10.196, 9.089, 18.058], [9.486, 7.149, 21.575], [6.959, 0.149, 21.776], [3.465, 3.547, 17.705], [6.37, 7.551, 18.292], [9.494, 3.844, 19.57], [0.234, 3.65, 23.169], [7.206, 1.836, 18.128], [2.822, 5.402, 22.064], [1.378, 5.403, 23.588], [9.49, 0.154, 21.579], [4.187, 5.144, 14.827], [4.237, 7.148, 21.58], [6.631, 1.897, 23.59], [4.048, 0.0, 19.429], [6.249, 5.694, 16.48], [3.789, 0.462, 15.417], [9.307, 10.143, 16.601], [0.885, 4.847, 16.656], [8.626, 4.031, 17.666], [8.238, 8.626, 19.883], [5.439, 1.497, 19.069], [0.234, 7.15, 23.161], [1.343, 2.134, 16.264], [1.705, 7.151, 21.769], [4.189, 8.898, 23.536], [8.072, 8.899, 22.056], [9.879, 7.401, 19.25], [0.615, 2.948, 18.652], [6.956, 7.15, 21.769], [1.38, 8.897, 23.586], [1.901, 8.948, 17.182], [9.438, 8.901, 23.532], [4.187, 5.403, 23.542], [1.72, 2.415, 13.402], [9.029, 6.863, 13.786], [6.728, 3.724, 14.319], [2.361, 0.304, 18.112], [5.492, 8.359, 15.252], [7.128, 5.642, 18.17], [7.34, 10.151, 17.916], [2.148, 2.158, 17.968], [7.835, 10.36, 15.25], [6.213, 8.49, 11.835], [5.413, 3.794, 15.967], [10.416, 2.819, 12.785], [8.715, 6.717, 17.851], [1.347, 7.378, 18.356], [9.132, 1.546, 17.043], [7.609, 1.831, 14.386], [2.58, 7.842, 15.716], [7.96, 5.161, 13.571], [1.958, 0.698, 14.519], [9.354, 3.35, 14.608], [3.736, 6.348, 17.711], [5.646, 9.212, 19.848], [4.424, 4.878, 12.762]]}, "run_times": ["melt and quench of 2 cells with the learned potential PET-MAD, 64 runs (166 atoms): 2,047 to 6,101 s each on 4 vCPUs (AMD EPYC, Intel Xeon).", "r²SCAN relaxation, 128 runs (166 atoms): 127 to 1,337 s each on 16 vCPUs (AMD EPYC, Intel Xeon).", "HSE06 single point, 4 runs (166 atoms): 655 to 1,292 s each on 16 vCPUs (AMD EPYC, Intel Xeon)."]}